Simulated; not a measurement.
{"formula": "GeO2", "space_group": "P4_12_12", "property": "point defect", "of": {"defect": "Cr on Ge's site"}, "method": {"name": "r²SCAN supercell at one k-point, searched from several starting structures in PBEsol, relaxed in VASP, given its energies by single points in our DFT code, corrected for its size, and set against HSE06's band edges", "program": "VASP 6.6.1 for the supercells' structures, with our DFT code for their energies, our DFT code for the band edges and the permittivity, and pydefect 0.10.1 for the correction", "known_error": "Twenty-nine levels of Ti to Cu, nearly all in tetrahedral semiconductors, were 0.2 eV from measured ones on average, but both in gaps of over 3.5 eV were 0.8 too high; formation energies were 0.5 eV off for Schottky and Frenkel pairs, nearly all in halides, and a like calculation of neutral oxygen vacancies was 0.8 eV off. All those tests but the oxygen vacancies' had VASP's energies for the supercells, and not our DFT code's. The cells weren't relaxed again in our DFT code, which would usually change the energies only slightly. A capture's relaxation and emission peak are more sensitive to that."}, "notes": ["Charges from +2 to −2 were calculated, in a supercell of 48 atoms whose images lie 10.0 Å apart. There, at one mean-value k-point, away from Γ, VASP relaxed 25 defect structures with PBEsol, and then, with r²SCAN, the best at each charge that the defect held. A relaxation stops, often at its first step in the second functional, once it is predicted to gain under 4 meV more in the first or 8 meV in the second, and that gain is counted. One that runs out of steps may have up to 50 meV left. The size correction (after Kumagai and Oba) uses a static permittivity of 4.7 to 5.7 by axis.", "Where Cr has a partly filled d or f shell, its levels are less sure, since r²SCAN misplaces such a shell.", "The remaining notes are on the crystal's structure and ground state.", "The gap in r²SCAN is typically 20 to 30% too narrow, by our tests."], "values": {"host_band_gap_eV": 5.45, "stable_charges": [2, 1, 0, -1], "transition_levels": [{"charges": "+2/+1", "above_valence_band_eV": 0.87, "below_conduction_band_eV": 4.58}, {"charges": "+1/0", "above_valence_band_eV": 2.43, "below_conduction_band_eV": 3.01}, {"charges": "0/-1", "above_valence_band_eV": 5.08, "below_conduction_band_eV": 0.37}], "formation_energy_with_fermi_level_at_valence_band_top_eV": {"+2": -2.13, "+1": -1.26, "0": 1.17, "-1": 6.25}, "formation_energy_with_fermi_level_in_mid_gap_eV": 1.17, "growth_for_these_energies": {"favours_the_defect": "most", "chemical_potentials_from_elements_at_0_K_eV": {"Cr": -4.44, "Ge": -3.04}, "in_equilibrium_with": ["O₂ gas at 1000 K and 1 bar", "solid Cr₂O₃ from the Materials Project"]}, "unpaired_electrons": {"+2": 0, "+1": 1, "0": 2, "-1": 3}, "capture_of_a_carrier": {"charge_before": 1, "captures": "electron", "zero_phonon_line_eV": 3.01, "relaxation_energy_eV": null, "mean_phonon_energy_meV": null, "huang_rhys_factor": null, "classical_barrier_to_nonradiative_capture_eV": null, "emission_peak_if_radiative_eV": null, "emission_width_at_300_K_eV": null}}, "structure": {"cell": {"a": 4.98, "c": 7.11}, "sites": [["Ge", "4a", 0.1742, 0.1742, 0], ["O", "8b", 0.1671, 0.7742, 0.4573]], "relaxed_in": "r²SCAN", "starting_structure": "a calculated one from the Materials Project"}, "ground_state": {"method": "r²SCAN", "program": "our DFT code", "energy_above_hull_meV_per_atom": 72, "magnetic_order": "none"}, "notes_on_the_results": {"notes": ["Aligned by the mean electrostatic potential, HSE06's valence-band top lies 0.86 eV below r²SCAN's, and its conduction-band bottom 0.37 eV above r²SCAN's, whose gap is 4.21 eV with the supercell's settings. Unless it is said below, a deep level stays put while those edges move, so its depth changes by that edge's shift.", "The formation energies and levels are from single points in our DFT code with r²SCAN, at the same k-point, on the structures that VASP relaxed: the perfect cell's and the defect's at charges of +2, +1, 0 and −1. The elements' energies are our DFT code's too, as the chemical potentials are. The structures, the spins, the orbitals that decide which states count and the relaxation that follows a capture are VASP's. So are r²SCAN's own gap and band edges above. Any other structure's energy is VASP's, plus the two codes' difference at the nearest of those charges.", "At a charge of +2, it has 4 O at 1.65 Å, where Ge had 4 O at 1.75 Å. At a charge of +1, with one unpaired electron and 89% of the atoms' spin on one Cr, it has 4 O at 1.69 Å, where Ge had 4 O at 1.75 Å. At a charge of 0, with two unpaired electrons and 93% of the atoms' spin on one Cr, it has 4 O at 1.76 Å, where Ge had 4 O at 1.75 Å. At a charge of −1, with three unpaired electrons and 94% of the atoms' spin on one Cr, it has 4 O at 1.83 to 1.86 Å, where Ge had 4 O at 1.75 Å.", "At a charge of +1 the defect can capture an electron from the conduction-band bottom, which frees 3.01 eV. The energy that the atoms then give to phonons is too sensitive to the small forces that were left on the initial structure, so it isn't given, and nor is what follows from it. Any error in HSE06's gap passes into these energies. Transitions within Cr's own d or f shells weren't calculated.", "O₂ is taken as no richer than at 1000 K and 1 bar, and all else is at 0 K. With the Fermi level less than 1.26 eV above the valence-band top its energy is below zero, so it would form until it had pushed the Fermi level back.", "The size correction reaches 1.8 eV, so the energy at a charge of +2 is less sure. The level (0/−1) lies inside r²SCAN's own conduction band, and would leave the gap if it moved with that edge to HSE06's. Only the nearest neighbours are listed, so longer bonds may be left out. HSE06 often makes so wide a gap too narrow, by a few tenths of an eV or, in the widest, by over 2 eV, so levels may lie further from one edge or both than is given, and one just inside the true gap may be missed. The edges' error also passes into the formation energies of charged states, and of those with a shallow or localised carrier.", "The remaining notes are on the crystal's structure and ground state.", "The crystal lies 72 meV per atom above another structure of this formula, one from the Materials Project in space group P4_2/mnm."]}, "run_times": {"this_property": ["Our DFT code, r²SCAN single point (12 atoms, 64 k-points): 4 s on 4 vCPUs (AMD EPYC 9R45).", "Our DFT code, HSE06 single point (12 atoms, 32 k-points): 11 s on 16 vCPUs (AMD EPYC).", "Our DFT code, r²SCAN single point with band energies (12 atoms, 108 k-points, bands at 4 k-points): 6 s on 4 vCPUs (Intel Xeon 6975P-C).", "Our DFT code, r²SCAN DFPT Γ-point phonons, permittivity and Born charges with their ground state (12 atoms, 64 k-points, further k-points of its own for the field's response): 24 s on 16 vCPUs (AMD EPYC).", "pydefect, finite-size charge corrections, 25 runs: 2 to 3 s each on 4 vCPUs, summing to 57 s.", "Our DFT code, r²SCAN single point, 5 runs (48 atoms, 1 k-point): from 18 s to 40 s (spin-polarised, charged cell) on 4 vCPUs (Intel Xeon), summing to 2.6 min.", "Its runs, timed or not, include those on the perfect crystal, and any on an element, but not those behind its hull of competing phases."]}}